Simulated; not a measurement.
{"formula": "LiFeP", "space_group": "P4/nmm", "property": "relaxed structure and formation energy", "method": {"name": "r²SCAN", "program": "dft", "known_error": "On magnetic metals in our tests, it missed measured formation enthalpies by 0.08 eV per atom and volumes by 2% on average. Its competing phases and elements may have used any of our builds. Put on one zero, their energies agreed within 0.13 meV per atom in nine of ten, but about one magnetic run in fifty ended in another state."}, "notes": ["A learned potential took the relaxation's first steps, and DFT finished it. No distortion of lower symmetry was looked for, except any that an order of spins or orbitals brings, so the crystal may be unstable against one.", "The hull is built from a list of measured and predicted phases of these elements, in the same method. Most of those were relaxed by a learned potential and then loosely by DFT, which in a few left the potential's cell as it was.", "In our tests the cohesive energies of 22 transition metals missed by 0.4 eV per atom on average, and a compound carries its elements' errors in proportion.", "The states at the Fermi level are averaged over about 0.1 eV.", "The formation energy is relative to bcc Li, ferromagnetic bcc Fe and black P (measured enthalpies usually start from red P or else from white P, which lies higher).", "r²SCAN puts the magnetic metals Cr, Fe and Co too low in energy beside many of their compounds, so one that has been made can seem unstable, most of all where that element is among its competing phases. In our tests, the formation energies of CoSb, Co₂P, Zr₂Co, HfCo₂, FeGe, FeSi and Cr₃Si lay about 0.1 to 0.2 eV per atom above measured ones, but those of Pt's alloys with Cr or Fe (CrPt₃, FePt, FePt₃ and Fe₃Pt) lay about as far below.", "In square sheets of Fe in tetrahedra, r²SCAN gives moments that are too large, and often a gap. Real crystals with such sheets are mostly metals, with smaller moments or, as in FeSe and LiFeAs, no magnetic order.", "r²SCAN can give a metal moments that are too large, or that the real one lacks, and can choose the wrong order."], "caution": "Some of these results are doubtful; see the notes after them.", "values": {"formation_energy_eV_per_atom": -0.599, "energy_above_hull_meV_per_atom": 0, "cohesive_energy_eV_per_atom": 3.81, "band_gap_eV": 0.0, "states_at_fermi_level_per_eV_per_atom": 0.11, "unenhanced_sommerfeld_coefficient_mJ_per_K2_per_mol_of_atoms": 0.26, "density_g_per_cm3": 3.71, "volume_Å3_per_atom": 13.99, "magnetic_order": "antiferromagnetic", "kind_of_order_is_decided_in_this_method": true, "net_moment_μB_per_formula_unit": 0.0, "dimensions_of_bonding": 3, "is_polar": false, "nearest_neighbours_Å": {"Fe–P": 2.3, "Li–P": 2.59}, "neighbours": {"Li": "5 P (1 at 2.59 and 4 at 2.75 Å) and 4 Fe at 2.81 Å", "Fe": "4 P at 2.30 Å, 4 Fe at 2.64 Å and 4 Li at 2.81 Å [FeP₄ tetrahedron]", "P": "4 Fe at 2.30 Å and 5 Li (1 at 2.59 and 4 at 2.75 Å)"}, "shortest_distances_of_other_pairs_Å": {"Li–Li": 3.21}, "lowest_mixture_of_other_formulas": [{"formula": "Li3P", "space_group": "P6_3/mmc", "share_of_atoms": 0.444, "formation_energy_eV_per_atom": -0.799, "structure_is_from": "the Materials Project"}, {"formula": "FeP", "space_group": "Pnma", "share_of_atoms": 0.333, "formation_energy_eV_per_atom": -0.45, "structure_is_from": "the Materials Project"}, {"formula": "Fe3P", "space_group": "I-4", "share_of_atoms": 0.222, "formation_energy_eV_per_atom": -0.264, "structure_is_from": "the Materials Project"}], "energy_above_that_mixture_meV_per_atom": -35}, "measured": ["Measurements find no magnetic order, down to 4.2 K, by Mössbauer spectroscopy, on a powder (Błachowski et al., arXiv:1005.0494, 2010).", "The measured resistivity is 310 μΩ cm, in the basal plane, at 300 K, by electrical transport measurements, on a single crystal (Kasahara et al., arXiv:1112.5597, 2011).", "The measured superconducting critical temperature is 4.9 K, at the transition's onset, by radio-frequency susceptibility, on a single crystal (Putzke et al., arXiv:1107.4375, 2011).", "The measured Sommerfeld coefficient is 16.08 mJ/K² per mole of formula units, at low temperatures, from the heat capacity above Tc, on a polycrystal (Deng et al., arXiv:0908.4043, 2009).", "The measured isomer shift of its Fe atoms is 0.247 mm/s, against α-iron at room temperature, by Mössbauer spectroscopy, on a powder (Błachowski et al., arXiv:1005.0494, 2010).", "The measured quadrupole splitting of its Fe atoms is 0.119 mm/s, at 4.2 K, by Mössbauer spectroscopy, on a powder (Błachowski et al., arXiv:1005.0494, 2010).", "Another published value of the quadrupole splitting of its Fe atoms is 0.101 mm/s, at room temperature, by Mössbauer spectroscopy, on a powder (Błachowski et al., arXiv:1005.0494, 2010).", "Measured: Sommerfeld coefficient 5.36 mJ/(K² mol of atoms) (at low temperatures, from the heat capacity above Tc, on a polycrystal)."], "structure": {"origin_choice": 2, "cell": {"a": 3.733, "c": 6.026}, "sites": [["Li", "2c", 0.25, 0.25, 0.349], ["Fe", "2a", 0.75, 0.25, 0], ["P", "2c", 0.25, 0.25, 0.7783]], "relaxed_in": "r²SCAN", "before_relaxation": {"source": "a calculated one from the Materials Project", "space_group": "P4/nmm", "origin_choice": 2, "cell": {"a": 3.667, "c": 5.829}, "sites": [["Li", "2c", 0.25, 0.25, 0.3455], ["Fe", "2a", 0.75, 0.25, 0], ["P", "2c", 0.25, 0.25, 0.7958]]}}, "notes_on_the_results": {"notes": ["Through its 5 P, Li shares edges with 8 Li and 4 Fe, and corners with 4 Li (Li–P–Li 148°) and 12 Fe. Through its 4 P, Fe shares edges with 4 Li and 4 Fe, and corners with 12 Li and 4 Fe (Fe–P–Fe 109°).", "Learned potentials relaxed some other structures of this formula and put them higher, and DFT didn't calculate them, so one may still be lower.", "In its magnetic order, a distortion strains the crystal by up to 1.5%, which is averaged out in the structure that is given.", "It has no gap, as the valence and conduction bands overlap, by at least 0.32 eV."]}, "run_times": {"relaxation_and_ground_state": ["r²SCAN single point, 16 runs: from 6 s (6 atoms, 576 k-points, light settings) to 41 s (6 atoms, 1,210 k-points, spin-polarised) on 4 vCPUs, summing to 3.3 min.", "r²SCAN single point, 14 runs (spin-polarised): from 5 s (12 atoms, 288 k-points, light settings) to 13 s (12 atoms, 512 k-points) on 16 vCPUs (AMD EPYC), summing to 1.9 min.", "r²SCAN relaxation, 2 runs (6 atoms, spin-polarised): 18 s (490 k-points, 6 steps) and 18 s (392 k-points, 8 steps) on 4 vCPUs.", "r²SCAN relaxation, 4 runs (spin-polarised): from 6 s (6 atoms, 486 k-points, 4 steps) to 13 s (12 atoms, 250 k-points, 7 steps) on 16 vCPUs (AMD EPYC), summing to 41 s.", "r²SCAN single point (6 atoms, 512 k-points, spin-polarised, light settings): 16 s on 4 vCPUs (AMD EPYC).", "r²SCAN single point with band energies, 4 runs (12 atoms, 512 k-points, spin-polarised): from 9 s (bands at 11 k-points) to 30 s (bands at 726 k-points) on 16 vCPUs (AMD EPYC), summing to 69 s.", "Together these used 77 vCPU-minutes."]}}